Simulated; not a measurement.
{"series": "O crossing amorphous Ta–Si–N with about 2.5 to 3 Ta to each Si", "what_changes": "the share of N", "about": "These values are gathered from the members' own records, and the series may have further members that aren't given here. A pair of members is compared in the methods that have both. The methods disagree on it if two put it in opposite orders, each by more than any stated margin, and it's otherwise too close to tell if one is within that margin. Signs are counted likewise. A percentage is null where the mean size is within the margin. Agreement between methods doesn't show that they're right.", "quantities": [{"quantity": "the solution energy at a cell's lowest site, from the element's gas (or diamond, or α-boron), in eV", "methods_and_checks": ["Plane-wave PAW DFT in VASP 6.6.1, as means over periodic cells of 100 to 120 atoms that learned potentials quenched. The learned potential PET-MAD-S 1.6 mapped the guest's sites and hops. r²SCAN chose among them, and relaxed the lowest site and the highest saddle. PBEsol and RPBE are single points on those structures, scaled to their own volumes of the host, and may themselves prefer others. No value includes vibrations, and the search can miss a lower site or chain. Between the cells of one glass, the activation energy of diffusion has a standard deviation of about 15%. The solution energy's is 0.06 eV for H in alloys and 0.2 eV in nitrides and carbides (of a typical 0.4 eV), 0.2 to 0.3 eV for N, O and F (about 10%), 0.3 to 0.4 eV for B, C and Cl (35 to 50%), and 0.2, 0.45 and 0.7 eV for He, S and Ar (about 20%). Br's is 0.7 eV, as large as its typical value. A smaller difference between two hosts may be chance. This sort of case hasn't been checked against measurements. For H in metallic glasses, the same calculation mostly gave barriers that were too high, by 30 to 80%, and too low a D."], "members": [{"member": "amorphous Ta₇₅Si₂₅", "note": "Its record lists doubts.", "r²SCAN": -4.06, "PBEsol": -4.03, "RPBE": -3.31}, {"member": "amorphous Ta₅₀Si₂₀N₃₀", "note": "Its record lists doubts.", "r²SCAN": -3.76, "PBEsol": -3.78, "RPBE": -3.04}, {"member": "amorphous Ta₃₆Si₁₄N₅₀", "note": "The mean activation energies are over only 2 of the 3 cells. Its record lists doubts.", "r²SCAN": -4.39, "PBEsol": -4.18, "RPBE": -3.65}], "agreement": {"margin": 0.05, "all methods": {"on_each_member's_sign": {"agree": 3, "disagree": 0}, "on_each_pair's_order": {"agree": 3, "disagree": 0}}, "PBEsol against r²SCAN": {"on_each_member's_sign": {"agree": 3, "disagree": 0}, "on_each_pair's_order": {"agree": 3, "disagree": 0}, "mean_difference": 0.0733, "mean_absolute_difference_as_percent_of_the_mean_size": 2.1, "mean_absolute_difference_in_changes_between_members_as_percent_of_their_mean_size": 36.5}, "RPBE against r²SCAN": {"on_each_member's_sign": {"agree": 3, "disagree": 0}, "on_each_pair's_order": {"agree": 3, "disagree": 0}, "mean_difference": 0.737, "mean_absolute_difference_as_percent_of_the_mean_size": 18.1, "mean_absolute_difference_in_changes_between_members_as_percent_of_their_mean_size": 4.8}}}, {"quantity": "the activation energy of permeation: the highest saddle on the lowest endless chain, from the element's gas (or diamond, or α-boron), in eV", "methods_and_checks": ["Plane-wave PAW DFT in VASP 6.6.1, as means over periodic cells of 100 to 120 atoms that learned potentials quenched. The learned potential PET-MAD-S 1.6 mapped the guest's sites and hops. r²SCAN chose among them, and relaxed the lowest site and the highest saddle. PBEsol and RPBE are single points on those structures, scaled to their own volumes of the host, and may themselves prefer others. No value includes vibrations, and the search can miss a lower site or chain. Between the cells of one glass, the activation energy of diffusion has a standard deviation of about 15%. The solution energy's is 0.06 eV for H in alloys and 0.2 eV in nitrides and carbides (of a typical 0.4 eV), 0.2 to 0.3 eV for N, O and F (about 10%), 0.3 to 0.4 eV for B, C and Cl (35 to 50%), and 0.2, 0.45 and 0.7 eV for He, S and Ar (about 20%). Br's is 0.7 eV, as large as its typical value. A smaller difference between two hosts may be chance. This sort of case hasn't been checked against measurements. For H in metallic glasses, the same calculation mostly gave barriers that were too high, by 30 to 80%, and too low a D."], "members": [{"member": "amorphous Ta₇₅Si₂₅", "note": "Its record lists doubts.", "r²SCAN": -2.03, "PBEsol": -2.07, "RPBE": -1.51}, {"member": "amorphous Ta₅₀Si₂₀N₃₀", "note": "Its record lists doubts.", "r²SCAN": -1.23, "PBEsol": -1.15, "RPBE": -0.75}, {"member": "amorphous Ta₃₆Si₁₄N₅₀", "note": "The mean activation energies are over only 2 of the 3 cells. Its record lists doubts.", "r²SCAN": -1.63, "PBEsol": -1.62, "RPBE": -1.08}], "agreement": {"margin": 0.05, "all methods": {"on_each_member's_sign": {"agree": 3, "disagree": 0}, "on_each_pair's_order": {"agree": 3, "disagree": 0}}, "PBEsol against r²SCAN": {"on_each_member's_sign": {"agree": 3, "disagree": 0}, "on_each_pair's_order": {"agree": 3, "disagree": 0}, "mean_difference": 0.0167, "mean_absolute_difference_as_percent_of_the_mean_size": 2.7, "mean_absolute_difference_in_changes_between_members_as_percent_of_their_mean_size": 15.0}, "RPBE against r²SCAN": {"on_each_member's_sign": {"agree": 3, "disagree": 0}, "on_each_pair's_order": {"agree": 3, "disagree": 0}, "mean_difference": 0.517, "mean_absolute_difference_as_percent_of_the_mean_size": 31.7, "mean_absolute_difference_in_changes_between_members_as_percent_of_their_mean_size": 8.7}}}, {"quantity": "the activation energy of diffusion: the highest saddle on the lowest endless chain, over the lowest site, in eV", "methods_and_checks": ["Plane-wave PAW DFT in VASP 6.6.1, as means over periodic cells of 100 to 120 atoms that learned potentials quenched. The learned potential PET-MAD-S 1.6 mapped the guest's sites and hops. r²SCAN chose among them, and relaxed the lowest site and the highest saddle. PBEsol and RPBE are single points on those structures, scaled to their own volumes of the host, and may themselves prefer others. No value includes vibrations, and the search can miss a lower site or chain. Between the cells of one glass, the activation energy of diffusion has a standard deviation of about 15%. The solution energy's is 0.06 eV for H in alloys and 0.2 eV in nitrides and carbides (of a typical 0.4 eV), 0.2 to 0.3 eV for N, O and F (about 10%), 0.3 to 0.4 eV for B, C and Cl (35 to 50%), and 0.2, 0.45 and 0.7 eV for He, S and Ar (about 20%). Br's is 0.7 eV, as large as its typical value. A smaller difference between two hosts may be chance. This sort of case hasn't been checked against measurements. For H in metallic glasses, the same calculation mostly gave barriers that were too high, by 30 to 80%, and too low a D."], "members": [{"member": "amorphous Ta₇₅Si₂₅", "note": "Its record lists doubts.", "r²SCAN": 2.02, "PBEsol": 1.97, "RPBE": 1.81}, {"member": "amorphous Ta₅₀Si₂₀N₃₀", "note": "Its record lists doubts.", "r²SCAN": 2.52, "PBEsol": 2.63, "RPBE": 2.3}, {"member": "amorphous Ta₃₆Si₁₄N₅₀", "note": "The mean activation energies are over only 2 of the 3 cells. Its record lists doubts.", "r²SCAN": 2.72, "PBEsol": 2.56, "RPBE": 2.58}], "agreement": {"margin": 0.05, "all methods": {"on_each_member's_sign": {"agree": 3, "disagree": 0}, "on_each_pair's_order": {"agree": 2, "disagree": 1}}, "PBEsol against r²SCAN": {"on_each_member's_sign": {"agree": 3, "disagree": 0}, "on_each_pair's_order": {"agree": 2, "disagree": 1}, "mean_difference": -0.0333, "mean_absolute_difference_as_percent_of_the_mean_size": 4.4, "mean_absolute_difference_in_changes_between_members_as_percent_of_their_mean_size": 38.6}, "RPBE against r²SCAN": {"on_each_member's_sign": {"agree": 3, "disagree": 0}, "on_each_pair's_order": {"agree": 3, "disagree": 0}, "mean_difference": -0.19, "mean_absolute_difference_as_percent_of_the_mean_size": 7.9, "mean_absolute_difference_in_changes_between_members_as_percent_of_their_mean_size": 11.4}}}]}